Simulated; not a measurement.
{"formula": "La3O4Te", "space_group": "P4/mmm", "property": "Bader charges", "method": {"name": "r²SCAN, with Bader's analysis of the density", "program": "our DFT code", "known_error": "In our tests on over 100 crystals, our DFT code's and VASP's mean charges of an element differed by 0.01 e in the median, and by about 0.3 e at most, in perchlorates, where our DFT code's match a calculation with all the electrons."}, "notes": ["Sites are numbered by element in the order of the structure's list, and are given only where an element's atoms differ by 0.05 e or more.", "A Bader charge is not an oxidation state: in a salt it's usually smaller, and in an alloy it also counts how the atoms share the space.", "Our own script averages the atoms' charges, and gives any maximum of the density on a bond between two like atoms of a non-metal or metalloid to those atoms.", "Electrons between the atoms, as in an electride, count as an atom's unless the density has a maximum there.", "The values leave out spin–orbit coupling."], "structure": {"cell": {"a": 4.09, "c": 10.124}, "sites": [["La", "1a", 0, 0, 0], ["La", "2h", 0.5, 0.5, 0.2504], ["O", "4i", 0, 0.5, 0.1469], ["Te", "1b", 0, 0, 0.5]], "relaxed_in": "r²SCAN", "starting_structure": "a calculated one from the Alexandria database"}, "values": {"mean_charges_e": {"La": 2.05, "O": -1.34, "Te": -0.8}, "charges_of_unlike_sites_e": {"La1": 2.17, "La2": 2.0}, "mean_basin_volumes_Å3": {"La": 20.4, "O": 14.7, "Te": 49.2}}, "ground_state": {"method": "r²SCAN", "program": "our DFT code", "energy_above_hull_meV_per_atom": 102, "magnetic_order": "none"}, "run_times": {"this_property": ["Our DFT code, r²SCAN single point with Bader charges (8 atoms, 720 k-points): 36 s on 4 vCPUs (Intel Xeon)."]}}